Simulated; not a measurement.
{"formula": "Ca2NpF8", "space_group": "I4/mmm", "property": "magnetic ordering temperature, exchange couplings and magnons", "method": {"name": "r²SCAN+U (U = 1 eV on Np) fit to collinear orders' energies, with a classical Monte Carlo", "program": "The DFT code and UppASD 6.0.2", "known_error": "Our tests had too few crystals with such spins to give its error."}, "notes": ["These values belong to the calculated collinear order, which may well not be the real one, and another order would have others.", "The couplings are from the energies of collinear orders, with the relaxed crystal held. 6 runs were made, in cells of up to 22 atoms. The k-meshes have 30 to 36 points.", "The remaining notes are on the crystal's structure and ground state.", "The ground state's moments on neptunium are the spins alone, without the orbital moments that spin–orbit coupling brings. The real moments on neptunium, and their order, may be quite different, or they may vanish.", "With spin–orbit coupling a gap in r²SCAN+U is usually too narrow, so it needn't be nearer the real one than the gap without.", "r²SCAN+U can choose the wrong magnetic order, or give one to a crystal that really has none."], "caution": "The crystal's structure or ground state is in some doubt; see the notes after the results.", "values": {"curie_temperature_K": null}, "structure": {"cell": {"a": 5.519, "c": 10.799}, "sites": [["Ca", "4d", 0, 0.5, 0.25], ["Np", "2a", 0, 0, 0], ["F", "16m", 0.2318, 0.2318, 0.1273]], "relaxed_in": "r²SCAN+U (U = 1 eV on Np)", "starting_structure": "a calculated one, made by putting other elements into a structure from the Materials Project or the Crystallography Open Database and relaxing it with the learned potential PET-OMat"}, "ground_state": {"method": "r²SCAN+U", "program": "dft", "energy_above_hull_meV_per_atom": 52, "magnetic_order": "ferromagnetic", "kind_of_order_is_decided_in_this_method": false}, "notes_on_the_results": {"notes": ["Because of the f moments of Np, none of the figures below is given as a value.", "They are fitted to E = −Σ J e·e over pairs of unit vectors, so a positive J favours parallel spins. There are 3 couplings, out to 7.8 Å, which take in those of longer bonds. They have as many terms as there are energies, so nothing tests the fit. The spins are Np 3.0 μB, by the orders' net moments. Spin–orbit coupling is left out, and the functional describes the f moments of Np badly, so what follows may be far from the truth.", "No coupling reaches 0.01 meV, so its spins are as good as free, and there are no values.", "The remaining notes are on the crystal's structure and ground state.", "The magnetic order is undecided, since the lowest states are too close to rank with confidence."]}, "run_times": {"this_property": ["r²SCAN+U single point, 6 runs (22 atoms, spin-polarised): from 45 s (32 k-points) to 78 s (30 k-points) on 4 vCPUs (Intel Xeon), summing to 6.1 min."]}}